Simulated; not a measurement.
{"material": "Ag(001) on C-ended W₂C(110) (ζ-Fe₂N structure)", "family": "metal films on conducting carbides and nitrides", "design": {"metal": "Ag(001)", "substrate": "W2C(110):C"}, "interface": "Ag(001) on C-ended W₂C(110) (ζ-Fe₂N structure)", "metal_structure": "fcc", "model": "A clean film on a clean face, at 0 K. It is strained to a common cell with at least six of its atoms to a layer, and never to a smaller one or a multiple of that, even where the two lattices match, so it usually meets the face at many different sites. The work of adhesion is the work to part them, or twice the metal's surface energy if that is less. The contact angle follows from it by the Young–Dupré equation.", "method": "r²SCAN+rVV10 with PAW at 450 eV, in the DFT code. The learned potential PET-MAD searched for the face's reconstruction and the film's placing, and DFT relaxed the lowest that it found, with the ceramic's lower half held and the film's outer layers rigid. There is no dipole correction. Each material's crystal and surface energy, and an insulator's band edges, were calculated once beforehand, and aren't among this design's timed runs.", "check_against_measurements": {"summary": "The work of adhesion was compared with published wetting, mostly read at second hand (Samsonov 1980, Xiao 1996, Nicholas 1998, Frage 2002, and others). Nearly all is of liquid drops, whose works were divided by 0.78, the median ratio of the liquids' measured tensions to the calculated surface energies. Only six pairs on these crystals were scored, too few for a verdict. Changes between Ag, Cu, Co and Ni on TiN were 0.89 J/m² off, against 1.68 for predicting none. The one change of substrate was 2.7 J/m² off, against a single doubtful angle for Co on ZrN, so the least change is supported only for a change of metal. On TiN and TiC, Ag, Cu, Co and Sn came out 0.5 to 1.2 J/m² too high. Pairs that reacted in the laboratory or were disputed were left out, though some are allowed here, such as Co on TiC. The angle was not scored, and the height is unchecked. Those six are all on the rock salt structure. Two that were found later, Cu on Mo₂C and Ag on Ti₂SnC, were missed by 0.1 and 0.2 J/m². The second was calculated to wet fully, so its value is just twice silver's surface energy. The other structures are unchecked, as are films of Sb, Bi and compounds.", "properties": {"work of adhesion": {"bar": "missed, with an error in a change of 1.30 J/m² where at most 0.45 was allowed, on 4 independent changes where 8 were needed", "least_change_taken_as_resolved": "1.5 J/m²"}}}, "warnings": ["This face's ending names its highest atoms, or an ionic crystal's highest cation, which needn't make up its whole outer plane."], "work_of_adhesion_J_per_m2": 1.97, "work_to_part_J_per_m2": 1.97, "work_to_part_before_sides_relax_J_per_m2": 2.12, "work_to_part_by_PET_MAD_J_per_m2": 1.52, "given_back_as_sides_relax_J_per_m2": {"film": 0.07, "ceramic": 0.08}, "contact_angle_degrees": 59, "metal_surface_energy_J_per_m2": 1.29, "ceramic_surface_energy_mean_of_both_faces_J_per_m2": 3.34, "first_layer_above_highest_ceramic_atom_angstrom": 2.0, "first_layer_to_nearest_ceramic_atom": {"Ag–W": {"least_angstrom": 2.68, "mean_angstrom": 2.88, "film_atoms": 14, "film_atoms_near_the_least": 11, "near_means_within_angstrom": 0.35}, "Ag–C": {"least_angstrom": 2.28, "mean_angstrom": 2.65, "film_atoms": 14, "film_atoms_near_the_least": 8, "near_means_within_angstrom": 0.35}}, "in_the_top_angstrom_of_a_cell_of_the_bare_face": "4 C and 2 W", "area_angstrom2": 119.7, "film_principal_strains": [0.0676, -0.0358], "angle_as_laid_between_film_shortest_in_plane_bond_and_face_shortest_repeat_degrees": 10.5, "k_mesh": [3, 2, 1], "crystals": ["W₂C is indexed in Pbcn, with a = 4.710 Å, b = 6.064 Å, c = 5.195 Å, as DFT relaxed it. It started from the Materials Project's entry mp-2034, which PET-MAD relaxed first."], "structure_relaxed_by_PET_MAD": {"cell_angstrom": [[7.679, -5.195, 0.0], [7.679, 10.39, 0.0], [0.0, 0.0, 29.465]], "elements": ["W", "W", "W", "W", "W", "W", "C", "C", "C", "C", "C", "C", "C", "C", "C", "C", "C", "C", "W", "W", "W", "W", "W", "W", "W", "W", "W", "W", "W", "W", "W", "W", "W", "W", "W", "W", "W", "W", "W", "W", "W", "W", "C", "C", "C", "C", "C", "C", "C", "C", "C", "C", "C", "C", "W", "W", "W", "W", "W", "W", "W", "W", "W", "W", "W", "W", "W", "W", "W", "W", "W", "W", "W", "W", "W", "W", "W", "W", "C", "C", "C", "C", "C", "C", "C", "C", "C", "C", "C", "C", "W", "W", "W", "W", "W", "W", "W", "W", "W", "W", "W", "W", "W", "W", "W", "W", "W", "W", "Ag", "Ag", "Ag", "Ag", "Ag", "Ag", "Ag", "Ag", "Ag", "Ag", "Ag", "Ag", "Ag", "Ag", "Ag", "Ag", "Ag", "Ag", "Ag", "Ag", "Ag", "Ag", "Ag", "Ag", "Ag", "Ag", "Ag", "Ag", "Ag", "Ag", "Ag", "Ag", "Ag", "Ag", "Ag", "Ag", "Ag", "Ag", "Ag", "Ag", "Ag", "Ag", "Ag", "Ag", "Ag", "Ag", "Ag", "Ag", "Ag", "Ag", "Ag", "Ag", "Ag", "Ag", "Ag", "Ag"], "positions_angstrom": [[2.939, 3.115, 15.539], [10.643, 3.137, 15.495], [2.937, -2.106, 15.491], [6.781, 4.686, 15.504], [14.467, 4.677, 15.469], [6.802, -0.529, 15.528], [8.73, -1.266, 15.752], [8.735, 3.94, 15.754], [8.742, 9.157, 15.742], [4.887, 3.856, 15.754], [12.58, 3.854, 15.758], [4.904, -1.39, 15.722], [3.663, 1.289, 14.907], [11.324, 1.301, 14.867], [11.341, 6.471, 14.858], [7.497, 1.294, 14.872], [7.5, 6.516, 14.898], [7.502, -3.891, 14.853], [1.744, 0.469, 14.679], [9.413, 0.461, 14.654], [9.411, 5.656, 14.676], [5.58, 2.133, 14.709], [5.578, 7.331, 14.677], [5.58, -3.085, 14.653], [4.378, 4.822, 13.875], [12.052, 4.807, 13.853], [4.385, -0.378, 13.889], [8.222, -2.214, 13.857], [8.207, 2.974, 13.878], [8.218, 8.174, 13.872], [3.22, 2.203, 12.921], [10.889, 2.197, 12.898], [10.892, 7.388, 12.896], [7.038, 0.399, 12.905], [7.047, 5.597, 12.91], [7.059, -4.792, 12.886], [9.699, -0.397, 12.042], [9.694, 4.792, 12.034], [2.025, -0.395, 12.043], [5.858, 2.995, 12.044], [13.543, 2.996, 12.035], [5.858, -2.196, 12.037], [3.954, 3.92, 11.981], [11.635, 3.919, 11.965], [3.954, -1.272, 11.983], [7.794, -1.319, 11.973], [7.79, 3.873, 11.981], [7.801, 9.066, 11.973], [6.624, 1.299, 11.04], [6.625, 6.491, 11.041], [6.626, -3.893, 11.031], [2.787, 1.305, 11.046], [10.465, 1.299, 11.035], [10.464, 6.493, 11.034], [4.699, 0.437, 11.041], [4.702, 5.628, 11.036], [12.382, 5.633, 11.027], [8.544, -3.031, 11.026], [8.539, 2.163, 11.031], [8.54, 7.355, 11.029], [7.377, 4.774, 10.085], [7.377, 9.969, 10.085], [7.377, -0.422, 10.085], [3.537, 3.019, 10.085], [11.216, 3.019, 10.085], [3.537, -2.176, 10.085], [6.082, 2.163, 9.182], [6.082, 7.358, 9.182], [6.082, -3.032, 9.182], [2.242, 0.434, 9.183], [9.921, 0.434, 9.183], [9.921, 5.629, 9.183], [4.942, 4.869, 8.243], [12.62, 4.869, 8.243], [4.942, -0.327, 8.243], [8.781, -2.272, 8.242], [8.781, 2.923, 8.242], [8.781, 8.118, 8.242], [6.859, 3.91, 8.284], [6.859, 9.105, 8.284], [6.859, -1.285, 8.284], [3.019, 3.883, 8.284], [10.698, 3.883, 8.284], [3.019, -1.313, 8.284], [3.2, 1.137, 5.502], [10.879, 1.137, 5.502], [10.879, 6.332, 5.502], [7.039, 1.46, 5.5], [7.039, 6.655, 5.5], [7.039, -3.735, 5.5], [7.689, 0.428, 7.279], [7.689, 5.623, 7.279], [7.689, -4.768, 7.279], [3.85, 2.17, 7.279], [11.529, 2.17, 7.279], [11.529, 7.365, 7.279], [10.107, -0.471, 6.526], [10.107, 4.724, 6.526], [2.428, -0.471, 6.526], [6.268, 3.07, 6.526], [6.268, 8.265, 6.526], [6.268, -2.126, 6.526], [9.094, -3.071, 5.757], [9.094, 2.124, 5.757], [9.094, 7.319, 5.757], [5.256, 0.473, 5.756], [5.256, 5.668, 5.756], [12.934, 5.668, 5.756], [13.904, -4.384, 17.892], [11.139, -3.77, 17.826], [8.422, -3.004, 17.611], [13.328, -7.45, 17.744], [14.5, -1.556, 18.051], [11.822, -0.722, 17.831], [16.698, -5.193, 17.712], [17.803, 0.849, 17.667], [14.974, 1.411, 17.72], [12.257, 2.208, 17.773], [17.147, -2.321, 17.938], [10.659, -6.67, 18.124], [15.664, 4.387, 17.938], [20.549, 0.003, 17.778], [15.029, -6.373, 19.781], [12.332, -5.553, 19.939], [9.538, -4.774, 19.922], [6.824, -4.06, 19.775], [15.58, -3.432, 19.94], [12.787, -2.633, 19.924], [10.07, -1.857, 19.786], [18.879, -1.124, 19.829], [16.179, -0.338, 19.871], [13.397, 0.406, 19.874], [10.647, 1.054, 19.822], [19.439, 1.756, 19.859], [16.633, 2.495, 19.891], [13.924, 3.317, 19.855], [13.934, -4.479, 21.928], [11.192, -3.737, 21.928], [8.45, -2.994, 21.928], [13.386, -7.448, 21.928], [14.483, -1.51, 21.928], [11.74, -0.768, 21.928], [16.677, -5.221, 21.928], [17.774, 0.716, 21.928], [15.031, 1.458, 21.928], [12.289, 2.201, 21.928], [17.225, -2.252, 21.928], [10.644, -6.705, 21.928], [15.58, 4.427, 21.928], [20.516, -0.026, 21.928], [15.031, -6.334, 23.966], [12.289, -5.592, 23.966], [9.547, -4.85, 23.966], [6.804, -4.108, 23.966], [15.58, -3.366, 23.966], [12.838, -2.623, 23.966], [10.095, -1.881, 23.966], [18.871, -1.139, 23.966], [16.128, -0.397, 23.966], [13.386, 0.345, 23.966], [10.644, 1.087, 23.966], [19.419, 1.83, 23.966], [16.677, 2.572, 23.966], [13.934, 3.314, 23.966]]}, "structure_relaxed_by_DFT": {"cell_angstrom": [[7.679, -5.195, 0.0], [7.679, 10.39, 0.0], [0.0, 0.0, 29.465]], "elements": ["W", "W", "W", "W", "W", "W", "C", "C", "C", "C", "C", "C", "C", "C", "C", "C", "C", "C", "W", "W", "W", "W", "W", "W", "W", "W", "W", "W", "W", "W", "W", "W", "W", "W", "W", "W", "W", "W", "W", "W", "W", "W", "C", "C", "C", "C", "C", "C", "C", "C", "C", "C", "C", "C", "W", "W", "W", "W", "W", "W", "W", "W", "W", "W", "W", "W", "W", "W", "W", "W", "W", "W", "W", "W", "W", "W", "W", "W", "C", "C", "C", "C", "C", "C", "C", "C", "C", "C", "C", "C", "W", "W", "W", "W", "W", "W", "W", "W", "W", "W", "W", "W", "W", "W", "W", "W", "W", "W", "Ag", "Ag", "Ag", "Ag", "Ag", "Ag", "Ag", "Ag", "Ag", "Ag", "Ag", "Ag", "Ag", "Ag", "Ag", "Ag", "Ag", "Ag", "Ag", "Ag", "Ag", "Ag", "Ag", "Ag", "Ag", "Ag", "Ag", "Ag", "Ag", "Ag", "Ag", "Ag", "Ag", "Ag", "Ag", "Ag", "Ag", "Ag", "Ag", "Ag", "Ag", "Ag", "Ag", "Ag", "Ag", "Ag", "Ag", "Ag", "Ag", "Ag", "Ag", "Ag", "Ag", "Ag", "Ag", "Ag"], "positions_angstrom": [[2.984, 3.113, 15.528], [10.687, 3.138, 15.484], [2.978, -2.102, 15.485], [6.833, 4.677, 15.503], [14.504, 4.671, 15.461], [6.847, -0.54, 15.518], [8.767, -1.279, 15.772], [8.778, 3.936, 15.768], [8.782, 9.16, 15.739], [4.928, 3.858, 15.742], [12.612, 3.862, 15.768], [4.936, -1.377, 15.725], [3.684, 1.291, 14.883], [11.347, 1.302, 14.857], [11.365, 6.47, 14.845], [7.521, 1.287, 14.85], [7.518, 6.512, 14.881], [7.524, -3.894, 14.842], [1.751, 0.448, 14.635], [9.424, 0.435, 14.619], [9.42, 5.637, 14.641], [5.589, 2.149, 14.668], [5.582, 7.355, 14.642], [5.59, -3.067, 14.621], [4.414, 4.83, 13.835], [12.084, 4.81, 13.814], [4.414, -0.378, 13.853], [8.257, -2.219, 13.82], [8.239, 2.974, 13.85], [8.249, 8.168, 13.837], [3.274, 2.179, 12.895], [10.94, 2.174, 12.88], [10.942, 7.37, 12.885], [7.086, 0.41, 12.884], [7.1, 5.618, 12.894], [7.114, -4.774, 12.875], [9.718, -0.414, 12.007], [9.715, 4.78, 12.004], [2.04, -0.411, 12.006], [5.882, 3.006, 12.013], [13.561, 3.008, 11.998], [5.877, -2.189, 12.008], [3.968, 3.917, 11.96], [11.645, 3.916, 11.947], [3.968, -1.276, 11.964], [7.807, -1.324, 11.951], [7.804, 3.873, 11.963], [7.809, 9.063, 11.953], [6.637, 1.298, 11.031], [6.638, 6.49, 11.032], [6.636, -3.895, 11.026], [2.8, 1.298, 11.036], [10.476, 1.296, 11.027], [10.477, 6.491, 11.029], [4.71, 0.434, 11.029], [4.711, 5.629, 11.023], [12.391, 5.631, 11.017], [8.552, -3.038, 11.022], [8.55, 2.161, 11.028], [8.551, 7.352, 11.024], [7.377, 4.774, 10.085], [7.377, 9.969, 10.085], [7.377, -0.422, 10.085], [3.537, 3.019, 10.085], [11.216, 3.019, 10.085], [3.537, -2.176, 10.085], [6.082, 2.163, 9.182], [6.082, 7.358, 9.182], [6.082, -3.032, 9.182], [2.242, 0.434, 9.183], [9.921, 0.434, 9.183], [9.921, 5.629, 9.183], [4.942, 4.869, 8.243], [12.62, 4.869, 8.243], [4.942, -0.327, 8.243], [8.781, -2.272, 8.242], [8.781, 2.923, 8.242], [8.781, 8.118, 8.242], [6.859, 3.91, 8.284], [6.859, 9.105, 8.284], [6.859, -1.285, 8.284], [3.019, 3.883, 8.284], [10.698, 3.883, 8.284], [3.019, -1.313, 8.284], [3.2, 1.137, 5.502], [10.879, 1.137, 5.502], [10.879, 6.332, 5.502], [7.039, 1.46, 5.5], [7.039, 6.655, 5.5], [7.039, -3.735, 5.5], [7.689, 0.428, 7.279], [7.689, 5.623, 7.279], [7.689, -4.768, 7.279], [3.85, 2.17, 7.279], [11.529, 2.17, 7.279], [11.529, 7.365, 7.279], [10.107, -0.471, 6.526], [10.107, 4.724, 6.526], [2.428, -0.471, 6.526], [6.268, 3.07, 6.526], [6.268, 8.265, 6.526], [6.268, -2.126, 6.526], [9.094, -3.071, 5.757], [9.094, 2.124, 5.757], [9.094, 7.319, 5.757], [5.256, 0.473, 5.756], [5.256, 5.668, 5.756], [12.934, 5.668, 5.756], [13.927, -4.338, 17.814], [11.147, -3.809, 17.746], [8.444, -2.989, 17.512], [13.349, -7.5, 17.671], [14.469, -1.527, 18.026], [11.795, -0.704, 17.788], [16.719, -5.128, 17.652], [17.775, 0.859, 17.583], [14.972, 1.451, 17.646], [12.259, 2.202, 17.724], [17.132, -2.261, 17.898], [10.692, -6.674, 18.093], [15.671, 4.389, 17.916], [20.507, -0.009, 17.721], [15.037, -6.359, 19.676], [12.352, -5.535, 19.844], [9.553, -4.759, 19.836], [6.829, -4.053, 19.674], [15.574, -3.421, 19.847], [12.774, -2.643, 19.837], [10.069, -1.86, 19.691], [18.872, -1.12, 19.757], [16.172, -0.318, 19.789], [13.398, 0.424, 19.78], [10.644, 1.076, 19.755], [19.437, 1.748, 19.767], [16.637, 2.499, 19.804], [13.92, 3.322, 19.779], [13.938, -4.473, 21.785], [11.196, -3.73, 21.785], [8.453, -2.988, 21.785], [13.389, -7.441, 21.785], [14.486, -1.504, 21.785], [11.744, -0.762, 21.785], [16.68, -5.215, 21.785], [17.777, 0.722, 21.785], [15.035, 1.465, 21.785], [12.292, 2.207, 21.785], [17.229, -2.246, 21.785], [10.647, -6.699, 21.785], [15.583, 4.433, 21.785], [20.52, -0.02, 21.785], [15.035, -6.328, 23.823], [12.292, -5.586, 23.823], [9.55, -4.844, 23.823], [6.808, -4.102, 23.823], [15.583, -3.36, 23.823], [12.841, -2.617, 23.823], [10.098, -1.875, 23.823], [18.874, -1.133, 23.823], [16.132, -0.391, 23.823], [13.39, 0.351, 23.823], [10.647, 1.094, 23.823], [19.423, 1.836, 23.823], [16.68, 2.578, 23.823], [13.938, 3.32, 23.823]]}, "run_times": ["search of a film's placings with PET-MAD (164 atoms): 107 s on 16 vCPUs (AMD EPYC).", "r²SCAN+rVV10 relaxation of a slab, 5 runs (56 to 164 atoms): 53 to 342 s each on 16 vCPUs (AMD EPYC, Intel Xeon)."]}